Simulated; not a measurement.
{"formula": "Ag5ScF8", "space_group": "C2", "property": "Seebeck coefficient against doping and temperature", "of": {"carriers": "electrons"}, "method": {"name": "Boltzmann equation at a constant relaxation time, on r²SCAN's bands with spin–orbit coupling", "program": "The DFT code and BoltzTraP2 26.3.1", "known_error": "In our only tests with gaps over 1 eV in r²SCAN, on three oxides and TiCoSb, whose gaps reach 2.2 eV, it fell short of all 14 measured coefficients, typically by a third."}, "notes": ["BoltzTraP2 interpolated the bands from 139 k-points that symmetry leaves distinct, and misses further points near the edges by about 1 meV.", "Each mass is that of one parabolic band with as many electrons and the same conductivity or Seebeck coefficient. Those are of the electrons alone, and count the undoped crystal's own among them.", "The values without an axis are for grains of all orientations side by side. In so low a symmetry the axes are the conductivity's principal ones, which are found anew at each doping and temperature.", "While one sign of carrier conducts, the coefficient depends on how the relaxation time changes with energy, and not on its length. The second set of values has scattering in proportion to the density of states, which in doped crystals missed measurements by more, nearly always falling short, and sometimes had the wrong sign.", "The highest power factor is sought among the dopings of 10¹⁷ to 10²¹ per cm³ that give the coefficient the carriers' own sign, and leave the Fermi level within 0.5 eV of the gap.", "Doping only moves the Fermi level in the static crystal's bands, which is crude at 10²¹ per cm³. Phonon drag and polarons are left out, and whether the crystal can be so doped or so heated isn't calculated.", "The remaining notes are on the crystal's structure and ground state.", "r²SCAN puts Cu's and Ag's filled d levels too high, so such a compound's gap is typically 1 to 2 eV too narrow, and can close."], "caution": "Some of these results are doubtful; see the notes after them.", "structure": {"cell": {"a": 9.285, "b": 7.385, "c": 7.308, "beta": 125.32}, "sites": [["Ag", "2a", 0, 0, 0], ["Ag", "4c", 0.1649, 0.2396, 0.5366], ["Ag", "4c", 0.1527, 0.4824, 0.9844], ["Sc", "2b", 0, 0.7411, 0.5], ["F", "4c", 0.0013, 0.7457, 0.2223], ["F", "4c", 0.0999, 0.1983, 0.8356], ["F", "4c", 0.1863, 0.5468, 0.6514], ["F", "4c", 0.1976, 0.9225, 0.6272]], "relaxed_in": "r²SCAN", "starting_structure": "a calculated one from the Alexandria database"}, "values": {"net_doping_per_cm3": [1e+18, 1e+19, 1e+20, 1e+21], "seebeck_coefficient_microvolt_per_K": {"300 K": [-413, -222, -73, null], "600 K": [-503, -308, -131, null], "900 K": [-555, -360, -174, null]}, "seebeck_coefficient_with_scattering_by_density_of_states_microvolt_per_K": {"300 K": [-365, -179, -49, null], "600 K": [-456, -261, -95, null], "900 K": [-506, -312, -132, null]}, "seebeck_coefficient_by_axis_microvolt_per_K": {"best conducting": {"300 K": [-413, -222, -73, null], "600 K": [-503, -307, -130, null], "900 K": [-554, -358, -173, null]}, "second": {"300 K": [-414, -222, -73, null], "600 K": [-504, -308, -131, null], "900 K": [-555, -360, -174, null]}, "third": {"300 K": [-414, -222, -73, null], "600 K": [-504, -308, -132, null], "900 K": [-555, -360, -175, null]}}, "conductivity_over_relaxation_time_1e18_per_ohm_m_s": {"300 K": [0.052, 0.52, 5.1, null], "600 K": [0.051, 0.51, 5.0, null], "900 K": [0.051, 0.5, 4.9, null]}, "conductivity_over_relaxation_time_by_axis_1e18_per_ohm_m_s": {"best conducting": {"300 K": [0.059, 0.59, 5.7, null], "600 K": [0.057, 0.57, 5.6, null], "900 K": [0.057, 0.56, 5.5, null]}, "second": {"300 K": [0.053, 0.53, 5.1, null], "600 K": [0.052, 0.52, 5.1, null], "900 K": [0.052, 0.51, 5.0, null]}, "third": {"300 K": [0.045, 0.45, 4.4, null], "600 K": [0.044, 0.44, 4.3, null], "900 K": [0.044, 0.43, 4.2, null]}}, "undoped_seebeck_coefficient_microvolt_per_K": {"900 K": -710}, "undoped_seebeck_coefficient_with_scattering_by_density_of_states_microvolt_per_K": {"900 K": -676}, "undoped_seebeck_coefficient_by_axis_microvolt_per_K": {"best conducting": {"900 K": -704}, "second": {"900 K": -712}, "third": {"900 K": -714}}, "undoped_conductivity_over_relaxation_time_1e18_per_ohm_m_s": {"900 K": 0.0071}, "undoped_conductivity_over_relaxation_time_by_axis_1e18_per_ohm_m_s": {"best conducting": {"900 K": 0.008}, "second": {"900 K": 0.0072}, "third": {"900 K": 0.0061}}, "undoped_carriers_of_each_sign_per_cm3": {"900 K": 1.4e+17}, "fermi_level_above_the_conduction_band_bottom_eV": {"300 K": [-0.06, 0.01, 0.14, null], "600 K": [-0.17, -0.05, 0.12, null], "900 K": [-0.31, -0.12, 0.1, null]}, "conductivity_mass_in_electron_masses": {"300 K": [0.54, 0.54, 0.56, null], "600 K": [0.55, 0.55, 0.57, null], "900 K": [0.56, 0.57, 0.58, null]}, "seebeck_mass_in_electron_masses": {"300 K": [0.54, 0.54, 0.54, null], "600 K": [0.54, 0.54, 0.54, null], "900 K": [0.54, 0.54, 0.55, null]}, "highest_power_factor_over_relaxation_time_1e10_W_per_m_K2_s": {"300 K": 3.1, "600 K": 8.6, "900 K": 15}, "doping_at_that_power_factor_per_cm3": {"300 K": 3e+19, "600 K": 1e+20, "900 K": 2e+20}, "seebeck_coefficient_at_that_power_factor_microvolt_per_K": {"300 K": -132, "600 K": -134, "900 K": -136}, "gap_of_these_bands_eV": 1.28}, "ground_state": {"method": "r²SCAN", "program": "dft", "energy_above_hull_meV_per_atom": 29, "magnetic_order": "none"}, "notes_on_the_results": {"notes": ["The bands have a gap of 1.28 eV, against a gap of 1.36 eV without spin–orbit coupling.", "Within 0.3 eV of their bottom, the conduction bands have minima at Γ (one valley).", "The undoped values hang on the gap, and the coefficient above all on the assumption that electrons and holes have the same relaxation time. At 900 K the coefficient can be tens of μV/K off, since the sums count no state over 18 kT from the Fermi level. At 300 and 600 K the gap is too wide for the sums to give them.", "A null Seebeck coefficient at one doping is where the Fermi level would lie over 0.5 eV beyond the gap, which wasn't calculated.", "The remaining notes are on the crystal's structure and ground state.", "Another structure of this formula, one built by analogy with a form of TlAg₅F₈, in space group I-4, lies 13 meV per atom below the crystal."]}, "run_times": {"this_property": ["r²SCAN+SOC single point with band energies, 3 runs (14 atoms, 45 k-points): from 23 s (bands at 59 k-points) to 36 s (bands at 80 k-points) on 16 vCPUs, summing to 86 s.", "BoltzTraP2, band interpolation and Boltzmann transport (14 atoms, 34 bands, 139 irreducible k-points): 13 s on 4 vCPUs (Intel Xeon).", "BoltzTraP2, band interpolation and search for valleys (14 atoms, 34 bands, 139 irreducible k-points): 4 s on 4 vCPUs (Intel Xeon).", "Together these used 24 vCPU-minutes."]}}